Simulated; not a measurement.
{"formula": "KBiW2O8", "space_group": "C2/c", "property": "dielectric response", "method": {"name": "r²SCAN perturbation theory, at 0 K", "program": "dft", "known_error": "In our tests of r²SCAN on salts of Pb or Bi, without spin–orbit coupling, the static permittivity was typically 17% from the measured one and up to 68% (12 crystals), and no electronic permittivity under 10 was compared with a measurement."}, "notes": ["The indices and the reflectance, at normal incidence, hold well below the gap and above the vibrations, and the polarisability is by Clausius and Mossotti's relation. A single permittivity is a mean over directions, and the single index and the reflectance follow from the mean electronic permittivity. The principal indices are listed lowest first, and the birefringence is their spread.", "Tensors have x along a and y in the plane of a and b, and a Born tensor is that of the atom at its site's listed position, with a row for each direction of the field. An element's sites are numbered in the structure's order.", "The listed frequencies are harmonic, at Γ and transverse, with each degenerate set given once. Stability away from Γ wasn't calculated.", "The remaining notes are on the crystal's structure and ground state.", "With spin–orbit coupling a gap in r²SCAN is usually too narrow, so it needn't be nearer the real one than the gap without."], "caution": "Some of these results are doubtful; see the notes after them.", "structure": {"cell": {"a": 10.845, "b": 10.626, "c": 7.624, "beta": 131.11}, "sites": [["K", "4e", 0, 0.2053, 0.25], ["Bi", "4e", 0, 0.777, 0.25], ["W", "8f", 0.1945, 0.5007, 0.7342], ["O", "8f", 0.0214, 0.3941, 0.9741], ["O", "8f", 0.1301, 0.0817, 0.6863], ["O", "8f", 0.1903, 0.4308, 0.4432], ["O", "8f", 0.2244, 0.1547, 0.1341]], "relaxed_in": "r²SCAN", "starting_structure": "a calculated one from the Materials Project"}, "values": {"static_permittivity": 31.6, "electronic_permittivity": 4.81, "ionic_permittivity": 26.7, "refractive_index": 2.19, "principal_refractive_indices": [2.175, 2.197, 2.209], "birefringence": 0.034, "reflectance_below_the_gap": 0.14, "electronic_polarisability_Å3_per_formula_unit": 22.1, "static_permittivity_tensor": [[32.2, 0, -2.2], [0, 33.1, 0], [-2.2, 0, 29.4]], "electronic_permittivity_tensor": [[4.77, 0, 0.05], [0, 4.88, 0], [0.05, 0, 4.79]], "born_charges_e": [{"site": "K", "mean": 1.27, "tensor": [[1.16, 0, 0.02], [0, 1.42, 0], [0.03, 0, 1.22]]}, {"site": "Bi", "mean": 5.89, "tensor": [[5.42, 0, -0.11], [0, 6.75, 0], [0.07, 0, 5.48]]}, {"site": "W", "mean": 6.23, "tensor": [[6.54, 0.25, -0.05], [0.63, 5.84, -0.55], [-0.11, -0.94, 6.32]]}, {"site": "O1", "mean": -2.75, "tensor": [[-2.0, 0.67, -0.79], [0.6, -3.01, -1.1], [-0.62, -1.31, -3.24]]}, {"site": "O2", "mean": -2.47, "tensor": [[-3.94, 2.21, -0.38], [2.2, -2.34, 0.21], [-0.24, 0.2, -1.12]]}, {"site": "O3", "mean": -2.02, "tensor": [[-2.4, -0.51, 1.65], [-0.24, -1.09, 0.23], [1.45, 0.49, -2.57]]}, {"site": "O4", "mean": -2.57, "tensor": [[-1.49, 0.13, -0.38], [0.04, -3.48, 1.48], [-0.52, 1.95, -2.74]]}], "infrared_active_frequencies_cm-1": [69, 72, 89, 91, 103, 104, 117, 118, 140, 148, 159, 207, 240, 276, 279, 292, 313, 318, 341, 348, 379, 389, 418, 419, 427, 565, 585, 717, 741, 751, 802, 857, 922], "permittivity_that_each_adds": [4.75, 5.25, 1.8, 0.32, 1.64, 1.65, 0.16, 3.88, 0.47, 0.91, 0.06, 0.02, 0.79, 0.05, 0.23, 0.33, 0.0, 0.44, 0.21, 0.62, 0.05, 0.43, 0.5, 0.01, 0.11, 0.7, 0.35, 0.1, 0.56, 0.18, 0.07, 0.08, 0.02], "other_optical_frequencies_cm-1": [55, 63, 76, 80, 88, 104, 112, 124, 131, 138, 150, 179, 189, 198, 221, 231, 250, 255, 290, 306, 331, 333, 363, 393, 399, 434, 518, 520, 632, 641, 700, 717, 760, 778, 875, 933], "highest_polar_longitudinal_frequency_cm-1": 935}, "ground_state": {"method": "r²SCAN", "program": "dft", "energy_above_hull_meV_per_atom": 0, "magnetic_order": "none"}, "notes_on_the_results": {"notes": ["The k-mesh may be coarse for the vibrations. It wasn't refined further, since a small error in their forces would change the static permittivity by under 4%.", "Of the 26.7 that the ions add to the mean permittivity, 5.25 comes from the vibration at 72 cm⁻¹ (kinetic energy 48% Bi, 22% W, 18% K and 11% O), 4.75 from that at 69 cm⁻¹ (54% Bi, 19% O, 16% K and 10% W) and 3.88 from that at 118 cm⁻¹ (47% K, 21% W, 17% Bi and 15% O). The polar vibrations' mean frequency, weighted by what each adds and taken over inverse squares, is 94 cm⁻¹.", "The lowest optical vibration's kinetic energy is 78% Bi and 10% W, and the highest one's 97% O.", "The structure's symmetry forbids piezoelectricity.", "The remaining notes are on the crystal's structure and ground state.", "Without spin–orbit coupling, a wide gap in r²SCAN of an oxide of Bi is typically within about 10% of the measured edge of absorption."]}, "run_times": {"this_property": ["r²SCAN DFPT Γ-point phonons, permittivity and Born charges with their ground state (24 atoms, 3×3×3 k-mesh, further k-points of its own for the field's response): 64 s on 16 vCPUs (AMD EPYC)."]}}